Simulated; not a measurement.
{"formula": "Y4Ti3SnO14", "space_group": "R-3m", "property": "effective masses", "method": {"name": "r²SCAN without spin–orbit coupling or phonons, as the bare bands' conductivity masses, averaged over each edge's carriers at 300 K", "program": "The DFT code and BoltzTraP2 26.3.1", "known_error": "In our tests against HSE06 with spin–orbit coupling, r²SCAN's mean masses were 8% off for the electrons of 12 semiconductors and 13% off for the holes of nine, which were mostly too light."}, "notes": ["A carrier's mass is the harmonic mean over directions.", "The distance to the next band is the least at one k-point, among the states within 0.1 eV of the edge.", "Coordinates of k are in the reciprocal axes of the conventional cell.", "The remaining notes are on the crystal's structure and ground state.", "In a wide-gap oxide of Ti, V, Nb, Ta, Mo or W, the gap in r²SCAN is typically 0 to 15% below the measured edge of absorption, by our tests."], "structure": {"cell": {"a": 7.197, "c": 17.6}, "sites": [["Y", "3a", 0, 0, 0], ["Y", "9d", 0.5, 0, 0.5], ["Ti", "9e", 0.5, 0, 0], ["Sn", "3b", 0, 0, 0.5], ["O", "6c", 0, 0, 0.1241], ["O", "18h", 0.1353, 0.8647, 0.69], ["O", "18h", 0.1437, 0.8563, 0.4439]], "relaxed_in": "r²SCAN", "starting_structure": "a calculated one from the Materials Project"}, "values": {"electron_mass_mₑ": 2.2, "electron_masses_by_direction_mₑ": {"in the ab plane": 1.6, "along c": 7.2}, "electron_density_of_states_mass_mₑ": 4.4, "effective_density_of_conduction_states_at_300_K_per_cm3": 2.3e+20, "conduction_bottom_at": "Γ", "distance_to_the_next_conduction_band_eV": 0.0, "hole_mass_mₑ": 1.8, "hole_masses_by_direction_mₑ": {"in the ab plane": 1.5, "along c": 3.7}, "hole_density_of_states_mass_mₑ": 7.5, "effective_density_of_valence_states_at_300_K_per_cm3": 5.2e+20, "valence_top_at": "zone-boundary point k = (0, 0.5, 1)", "distance_to_the_next_valence_band_eV": 0.0}, "ground_state": {"method": "r²SCAN", "program": "dft", "energy_above_hull_meV_per_atom": 10, "magnetic_order": "none"}, "run_times": {"this_property": ["r²SCAN single point with band energies, 6 runs (22 atoms, 50 k-points): from 12 s (bands at 32 k-points) to 25 s (bands at 320 k-points) on 16 vCPUs (AMD EPYC), summing to 2.0 min.", "BoltzTraP2, band interpolation and Boltzmann transport (22 atoms, 11 bands, 590 irreducible k-points): 14 s on 4 vCPUs (AMD EPYC).", "Together these used 33 vCPU-minutes."]}}